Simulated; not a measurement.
{"formula": "SrNpBr6", "space_group": "R-3", "property": "magnetic ground state among collinear orders", "method": {"name": "r²SCAN+U (U = 1 eV on Np)", "program": "dft", "known_error": "Our tests don't give its error for the magnetic order of a compound of Np or Pu, and it can choose the wrong order, or give one to a crystal that really has none."}, "notes": ["The moments are spins alone, and a site's is that within a sphere whose radius is about 0.4 of its atom's shortest bond.", "The values with spin–orbit coupling rest on a further run, with no atom moved and the spins started along c. All the others leave it out. A small change in an actinide's spin doesn't show that the coupling matters little.", "The moments on neptunium are the spins alone, without the orbital moment, which opposes the spin and is usually as large or larger. The real moments on neptunium, and their order, may be quite different, or they may vanish."], "caution": "Some of these results are doubtful; see the notes after them.", "structure": {"cell": {"a": 7.127, "c": 19.957}, "sites": [["Sr", "3a", 0, 0, 0], ["Np", "3b", 0, 0, 0.5], ["Br", "18f", 0.0195, 0.3282, 0.4202]], "relaxed_in": "r²SCAN+U (U = 1 eV on Np)", "starting_structure": "a calculated one from the Alexandria database"}, "values": {"magnetic_order": "ferromagnetic", "kind_of_order_is_decided_in_this_method": false, "net_moment_μB_per_formula_unit": 3.0, "magnetisation_T": 0.12, "site_moments_μB": {"Np": 2.99}, "with_spin_orbit": {"sizes_of_spin_moments_μB": {"Np": 2.84}, "net_spin_moment_μB_per_formula_unit": 2.88}, "without_it_on_the_same_k_points": {"sizes_of_spin_moments_μB": {"Np": 2.99}, "net_spin_moment_μB_per_formula_unit": 3.0}, "list_of_orders": [{"order": "spins opposed in 2/3 of the Np–Np pairs at 7.13 Å and 1/3 at 7.82 Å", "energy_meV_per_magnetic_atom": 0.0}, {"order": "spins opposed in 2/3 of the Np–Np pairs at 7.13 Å and 2/3 at 7.82 Å", "energy_meV_per_magnetic_atom": 0.0}, {"order": "parallel spins", "energy_meV_per_magnetic_atom": 0}, {"order": "spins opposed in none of the Np–Np pairs at 7.13 Å and all at 7.82 Å", "energy_meV_per_magnetic_atom": 0.1}]}, "ground_state": {"method": "r²SCAN+U", "program": "dft", "energy_above_hull_meV_per_atom": 0}, "notes_on_the_results": {"notes": ["By their coarse meshes of k-points, the list's energies can be several meV off.", "The magnetic order is undecided, since the lowest states are too close to rank with confidence. One of them has opposed spins and no net moment, and the values are for another. The spins lie 7.1 Å or more apart and hardly couple, so they would be paramagnetic at all but the lowest temperatures.", "No state is clearly lower than this one, of those found from five collinear starts. The list's distances and energies, per Np, are from rougher runs with fewer k-points, on the structure relaxed from parallel spins. With the full k-points, and relaxed only where that promised a gain, the best other state lies 0.1 meV per Np lower. That is so slight that parallel spins are shown by convention. The gap depends on the order: in r²SCAN+U and on the same k-points, another state, with opposed spins and no net moment, has a gap that is 0.09 eV wider. In the rougher runs, an opposed order at +0.1 meV per Np has a gap in r²SCAN+U that is 0.18 eV wider than parallel spins'. The list leaves out the state without moments, which lies at +2734.", "The electrons with a U may settle in several states, and this is the lowest that a search found in this cell."]}}